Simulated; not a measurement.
{"formula": "La5Ir2O12", "space_group": "C2/m", "property": "surface energy and band edges", "of": {"face": "(0 0 1)", "termination": "half a plane of Ir, with 2 O at 0.58 Å beneath it as cut"}, "method": {"name": "r²SCAN on a slab, with HSE06 for the band edges that are marked so", "program": "dft", "known_error": "Magnets with a gap are untested, and on ten faces of other crystals ionisation energies were on average 0.8 eV too low in r²SCAN and 0.4 eV off in HSE06, and up to 1.7 and 1.1 too low."}, "notes": ["Those differ slightly, which adds to the error of any difference between the runs, and can by itself fail a check.", "The slab was started in the crystal's magnetic order, and no other was tried at the face.", "The band edges given are the crystal's own.", "The surface stress is rough: in our test on one face of a metal, it went from 0.8 to 1.9 N/m with the mesh and the thickness.", "The moments are sizes, for each element's outermost atoms, however deep those lie. Each is within a sphere whose radius is about 0.4 of its atom's shortest bond, so a change in that bond at the face changes the value by that alone.", "The cut leaves half of one plane on each side, and a face that ends in a whole plane can have very different values.", "The cut breaks 15.0 Ir–O (1.96 to 2.03 Å) and 10.0 La–O (2.52 Å) bonds per nm², for the two new faces together.", "The slab's atoms weren't shaken in DFT, so any distortion that orders the orbitals at the face may have been missed. In our tests with a U on six faces whose ions have a choice of orbitals, shaking lowered two surface energies, by 12 and 23%.", "The slab is bare and stoichiometric. A learned potential (PET-OMat) chose its cut and starting positions, from which r²SCAN relaxed it, with its middle held. A reconstruction may have been missed.", "The values leave out spin–orbit coupling.", "The remaining notes are on the crystal's structure and ground state.", "The magnetic orders were compared without spin–orbit coupling, which is strong on Ir, and can change which is lowest.", "r²SCAN can choose the wrong magnetic order, or give one to a crystal that really has none."], "caution": "Some of these results are doubtful; see the notes after them.", "values": {"surface_energy_J_per_m2": 0.77, "ionisation_energy_eV": 5.3, "electron_affinity_eV": 4.99, "ionisation_energy_hse06_eV": 5.86, "electron_affinity_hse06_eV": 5.06, "work_function_eV": 5.31, "gap_at_face_eV": 0.0, "tensile_surface_stress_averaged_over_directions_N_per_m": 3.4, "outer_atoms_move_out_from_slab_middle_A": {"Ir": -0.97}, "moment_within_spheres_of_topmost_atoms_μB": {"Ir": 1.11}, "their_moment_within_spheres_in_the_crystal_μB": {"Ir": 0.6}}, "structure": {"cell": {"a": 12.89, "b": 6.2, "c": 7.67, "beta": 107.08}, "sites": [["La", "2a", 0, 0, 0], ["La", "4i", 0.3055, 0, 0.6646], ["La", "4i", 0.3069, 0, 0.1424], ["Ir", "4h", 0, 0.2464, 0.5], ["O", "4i", -0.0002, 0, 0.3353], ["O", "4i", 0.4989, 0, 0.6676], ["O", "8j", 0.1537, 0.2476, 0.0776], ["O", "8j", 0.159, 0.2627, 0.5792]], "relaxed_in": "r²SCAN", "starting_structure": "a calculated one from the Alexandria database", "slab": {"atoms": 114, "thickness_A": 22.0, "surface_cell": {"a": 7.15, "b": 11.32, "gamma": 99.0}}}, "ground_state": {"method": "r²SCAN", "program": "dft", "energy_above_hull_meV_per_atom": 0, "magnetic_order": "antiferromagnetic"}, "notes_on_the_results": {"notes": ["Relaxing forms new Ir–O bonds of 1.88 Å in place of severed ones.", "It moves Ir atoms by up to 2.0 Å, so the values are of a face that has rearranged, and may no longer end as it was cut.", "The slab has no gap. That may be because its faces have states of their own, but also because its d or f electrons have filled other orbitals than in the crystal, so all its values are doubtful.", "HSE06 was run on a mesh that is coarse for a slab with no gap, so its band edges are less sure.", "The surface stress isn't converged with thickness: a thinner slab gives 2.9 N/m.", "The remaining notes are on the crystal's structure and ground state.", "The ground state's band edges weren't searched for again with spin–orbit coupling, so its gap with that may be too wide.", "Without a U, the gap in r²SCAN of a compound with moments on an open d shell can be several times too narrow."]}, "run_times": {"this_property": ["The learned potential PET-OMat, first guess at the structure, which DFT may not use (38 atoms): 9 s on 4 vCPUs (AMD EPYC).", "The learned potential PET-OMat, screening and relaxations of candidate slabs, 4 runs: from 2.1 min (at most 96 atoms, 1 face) to 9.8 min (at most 200 atoms, 7 faces) on 16 vCPUs (AMD EPYC), summing to 20 min.", "r²SCAN relaxation in a fixed cell, 7 runs (spin-polarised, cell with vacuum): from 2.1 min (76 atoms, 9 k-points, 6 steps) to 17 min (114 atoms, 8 k-points, 10 steps) on 16 vCPUs (AMD EPYC), summing to 54 min.", "r²SCAN relaxation in a fixed cell (228 atoms, 9 k-points, spin-polarised, cell with vacuum, 6 steps): 9.7 min on 32 vCPUs (AMD EPYC).", "r²SCAN single point, 11 runs (spin-polarised): from 28 s (38 atoms, 54 k-points) to 13 min (152 atoms, 20 k-points, cell with vacuum) on 16 vCPUs (AMD EPYC), summing to 36 min.", "r²SCAN single point (228 atoms, 20 k-points, spin-polarised, cell with vacuum): 16 min on 32 vCPUs (Intel Xeon).", "HSE06 single point with band energies (38 atoms, 12 k-points, bands at 1 k-point, spin-polarised): 60 s on 32 vCPUs (AMD EPYC).", "PBEsol+U single point, 5 runs (38 atoms, 6 k-points, spin-polarised): 11 to 91 s each on 4 vCPUs (AMD EPYC), summing to 4.0 min.", "PBEsol+U search for the lowest filling of the orbitals (38 atoms, 6 k-points, spin-polarised, light settings): 6.1 min on 4 vCPUs (AMD EPYC).", "HSE06 single point with band energies (38 atoms, 12 k-points, bands at 1 k-point, spin-polarised): 8.0 min on 32 vCPUs (Intel Xeon).", "r²SCAN single point with band energies, 3 runs (spin-polarised): from 10 s (38 atoms, 12 k-points, bands at 1 k-point) to 4.2 min (114 atoms, 9 k-points, bands at 14 k-points, cell with vacuum) on 16 vCPUs (AMD EPYC), summing to 4.7 min.", "HSE06 single point, 2 runs (76 atoms, spin-polarised, cell with vacuum): 11 min (4 k-points) and 13 min (6 k-points) on 16 vCPUs (AMD EPYC).", "Together these used 56 vCPU-hours.", "These runs were for 3 cuts of its faces together."]}}